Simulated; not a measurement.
{"formula": "YTl", "space_group": "Pm-3m", "property": "phonon-limited electrical resistivity", "method": {"name": "Harmonic phonons and their coupling to the electrons by linear response in r²SCAN, without spin–orbit coupling, and then the Boltzmann equation, whose result our own script scales to the converged plasma energy", "program": "dft", "known_error": "In our tests it gave 0.35 to 1.6 times the measured resistivities of 37 compounds, and typically 0.85 times."}, "notes": ["The mesh of phonons stands for a supercell 16 Å wide. The electrons' smearing of 0.4 eV, with which the phonons were calculated, can hide a weak charge-density wave. For the sums over the Fermi surface, the phonons and their coupling were interpolated onto a much denser mesh.", "The wire is a square one along an edge of the cubic cell, whose walls scatter every electron diffusely. Wires in other directions may differ: in our two tests on cubic metals, they gave up to 7% more in NiAl, and about twice as much in ReO₃.", "Spin–orbit coupling is left out, which may matter with Tl.", "In our tests on 20 superconductors, λ in r²SCAN was typically 1.5 times the value inferred from experiment.", "The remaining notes are on the crystal's structure and ground state.", "A real form can lie above another if it is made at high pressure or temperature. DFT can also misrank two forms, as r²SCAN puts rutile above anatase, and hcp Co above bcc."], "values": {"resistivity_300K_microohm_cm": 35, "resistivity_rise_300K_percent_per_K": 0.34, "resistivity_77K_microohm_cm": 7.5, "resistivity_of_8nm_wire_along_best_of_three_axes_300K_microohm_cm": 53, "current_weighted_mean_free_path_300K_nm": 6.7, "drude_lifetime_300K_fs": 7.8, "electronic_thermal_conductivity_by_wiedemann_franz_300K_W_per_m_K": 21, "plasma_energy_eV": 4.3, "root_mean_square_fermi_speed_1e6_m_per_s": 0.53, "states_of_both_spins_at_fermi_level_per_eV_per_atom": 0.67, "electron_phonon_coupling_lambda": 0.34, "transport_electron_phonon_coupling": 0.56, "phonon_energy_below_which_half_of_the_transport_coupling_lies_meV": 7.1, "phonon_energy_below_which_half_of_the_resistivity_at_77K_lies_meV": 6.8}, "structure": {"cell": {"a": 3.782}, "sites": [["Y", "1a", 0, 0, 0], ["Tl", "1b", 0.5, 0.5, 0.5]], "relaxed_in": "r²SCAN", "starting_structure": "a measured one from the Crystallography Open Database"}, "ground_state": {"method": "r²SCAN", "program": "dft", "energy_above_hull_meV_per_atom": 30, "magnetic_order": "none"}, "notes_on_the_results": {"notes": ["In μΩ cm, the resistivity is 1207 times the transport coupling, λ_tr, over the square of the plasma energy in eV, times 0.99 for how fully 300 K excites the phonons, and times 0.93 for the rest: the current favours the states that scatter least, and the bands change within kT of the Fermi level. The rise with temperature and the value at 77 K are by Ziman's formula, which at 77 K lay 10 to 80% above the full Boltzmann equation in our tests.", "The mean free path isn't scaled to the converged plasma energy, and its convergence with the mesh for the Fermi surface wasn't checked. With an eighth of the points on the mesh for the Fermi surface, the resistivity comes out 1% higher, and the wire's differs by 1%. The full mesh's density of states is within 3% of the converged one. The phonons' own mesh wasn't refined. At q = (0.5, 0, 0) and q = (0.5, 0.5, 0) in the reciprocal axes of the cell that is given, where a distortion would double the primitive cell, the phonons are merely interpolated, so an instability there could be missed.", "The remaining notes are on the crystal's structure and ground state.", "The crystal lies 30 meV per atom above another structure of this formula, one built by analogy with a form of YAl, in space group Cmcm."]}, "run_times": {"this_property": ["r²SCAN single point (2 atoms, 256 k-points): 5 s on 4 vCPUs (Intel Xeon).", "r²SCAN relaxation, 2 runs (2 atoms, 2 steps): 9 s (13×13×13 k-mesh) and 11 s (4,000 k-points) on 4 vCPUs (Intel Xeon).", "r²SCAN DFPT electron–phonon coupling with its ground state, Boltzmann resistivity and Eliashberg equations (2 atoms, 1,458 k-points, 54-point q-mesh, 21,296-point fine k- and q-mesh): 2.9 min on 16 vCPUs (Intel Xeon).", "Together these used 48 vCPU-minutes."]}}